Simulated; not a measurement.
{"formula": "La2ScSnO", "space_group": "P4/mmm", "property": "electric field gradients and quadrupole couplings", "method": {"name": "r²SCAN", "program": "dft", "known_error": "In our tests on 74 crystals, none a known magnet or with a U, 83 quadrupole couplings lay typically 10% from the measured ones, but small ones can be far off, and in four salts with nearly degenerate d orbitals Fe's Mössbauer splittings were mostly 1.6 to 3 times too large."}, "notes": ["The gradients are for atoms at rest. Vzz is the tensor's principal value of largest size. A coupling is the size of eQVzz/h, for the isotope's tabulated quadrupole moment Q (Stone, IAEA, INDC(NDS)-0833, 2021).", "Spin–orbit coupling is left out, which can move the gradients at and beside Sn. In our tests it moved some heavy elements' by next to nothing, and Bi's in Bi₂Se₃ by over half.", "The gradients are those of the magnetic state, whose order, uneven filling of the orbitals or slight distortion can give a site a gradient or an asymmetry that the structure's symmetry forbids. Where it makes a site's atoms differ, the largest is given. An NQR line leaves out the hyperfine field of that order, which would split it."], "caution": "Some of these results are doubtful; see the notes after them.", "values": {"sites": {"La": {"Vzz_1e21_V_per_m2": -3.45, "asymmetry": 0.46, "isotope": "139La", "quadrupole_coupling_size_MHz": 17.2, "highest_NQR_line_MHz": 3.6}, "Sc": {"Vzz_1e21_V_per_m2": -6.22, "asymmetry": 0.0, "Vzz_axis": "along c (towards a neighbouring O)", "isotope": "45Sc", "quadrupole_coupling_size_MHz": 33.1, "highest_NQR_line_MHz": 7.09}, "Sn": {"Vzz_1e21_V_per_m2": -9.72, "asymmetry": 0.0}, "O": {"Vzz_1e21_V_per_m2": -1.15, "asymmetry": 0.0, "isotope": "17O", "quadrupole_coupling_size_MHz": 0.71, "highest_NQR_line_MHz": 0.213}}}, "structure": {"cell": {"a": 5.216, "c": 4.341}, "sites": [["La", "2e", 0, 0.5, 0.5], ["Sc", "1a", 0, 0, 0], ["Sn", "1c", 0.5, 0.5, 0], ["O", "1b", 0, 0, 0.5]], "relaxed_in": "r²SCAN", "starting_structure": "a calculated one from the Alexandria database"}, "ground_state": {"method": "r²SCAN", "program": "dft", "energy_above_hull_meV_per_atom": 107, "magnetic_order": "antiferromagnetic"}, "notes_on_the_results": {"notes": ["At La, Sn and O, a coarser mesh of k-points may change the gradient by up to a quarter, or by 0.04 × 10²¹ V/m² where it is small.", "The remaining notes are on the crystal's structure and ground state.", "Only some starts reach its moments, and DFT often gives such a metal moments that the real one lacks, so this one's may not be real."]}, "run_times": {"this_property": ["r²SCAN single point with electric field gradients, 2 runs (10 atoms, spin-polarised): 32 s (864 k-points) and 45 s (12×12×12 k-mesh) on 16 vCPUs (Intel Xeon)."]}}